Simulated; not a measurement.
{"formula": "C15H18N2O2", "space_group": "P1", "property": "effective masses", "method": {"name": "r²SCAN+rVV10 without spin–orbit coupling or phonons, as the bare bands' conductivity masses, averaged over each edge's carriers at 300 K", "program": "The DFT code and BoltzTraP2 26.3.1"}, "notes": ["A carrier's mass is the harmonic mean over directions.", "The distance to the next band is the least at one k-point, among the states within 0.1 eV of the edge.", "A density-of-states mass gives the effective density of states at 300 K, and can lie under the conductivity mass where a band isn't parabolic.", "Values are capped at 50 mₑ. A heavier mass is only rough, and the interpolation's noise can make it far too light.", "Coordinates of k are in the reciprocal axes of the conventional cell.", "The remaining notes are on the crystal's structure and ground state.", "In a crystal of molecules, the gap in r²SCAN+rVV10 was typically 35 to 45% narrower than by G₀W₀ in our tests."], "values": {"electron_mass_mₑ": 8.1, "electron_masses_by_direction_mₑ": {"at 7° from a": 4.1, "at 23° from b": 13, "at 16° from the normal to the ab plane": 20}, "electron_density_of_states_mass_mₑ": 5.3, "effective_density_of_conduction_states_at_300_K_per_cm3": 3.1e+20, "conduction_bottom_at": "Γ", "distance_to_the_next_conduction_band_eV": 0.12, "hole_mass_mₑ": 20, "hole_masses_by_direction_mₑ": {"at 18° from the normal to the ac plane": 11, "at 9° from a": 16, "normal to the ab plane": "over 50"}, "hole_density_of_states_mass_mₑ": 14, "effective_density_of_valence_states_at_300_K_per_cm3": 1.4e+21, "valence_top_at": "near k = (0.08, 0.32, 0.22)", "distance_to_the_next_valence_band_eV": 0.03}, "structure": {"cell": {"a": 6.179, "b": 9.42, "c": 11.984, "alpha": 71.82, "beta": 76.97, "gamma": 79.6}, "sites": [["C", "1a", 0, 0, 0], ["C", "1a", -0.0063, 0.6775, 0.3374], ["C", "1a", -0.0002, 0.7884, 0.2339], ["C", "1a", 0.0609, 0.1346, 0.2952], ["C", "1a", 0.0821, 0.5593, 0.9933], ["C", "1a", 0.1277, 0.6347, 0.8706], ["C", "1a", 0.1581, 0.5543, 0.5183], ["C", "1a", 0.1799, 0.5894, 0.3938], ["C", "1a", 0.2065, 0.9532, 0.0569], ["C", "1a", 0.221, 0.0884, 0.4769], ["C", "1a", 0.2528, 0.3341, 0.1424], ["C", "1a", 0.2603, 0.4595, 0.0487], ["C", "1a", 0.2679, 0.0735, 0.3492], ["C", "1a", 0.3306, 0.4698, 0.5757], ["C", "1a", 0.3765, 0.5317, 0.3295], ["C", "1a", 0.3471, 0.0423, 0.6692], ["C", "1a", 0.4168, 0.024, 0.5437], ["C", "1a", 0.468, 0.2648, 0.1833], ["C", "1a", 0.4976, 0.8596, 0.5481], ["C", "1a", 0.5257, 0.4144, 0.5105], ["C", "1a", 0.546, 0.4438, 0.3877], ["C", "1a", 0.7032, 0.6849, 0.0003], ["C", "1a", 0.7468, 0.7519, 0.8779], ["C", "1a", 0.7565, 0.1619, 0.784], ["C", "1a", 0.7739, 0.4023, 0.8264], ["C", "1a", 0.7748, 0.2329, 0.8789], ["C", "1a", 0.7859, 0.8559, 0.1917], ["C", "1a", 0.8681, 0.5893, 0.0577], ["C", "1a", 0.9609, 0.728, 0.8132], ["C", "1a", 0.984, 0.1687, 0.9344], ["H", "1a", 0.0252, 0.9362, 0.9341], ["H", "1a", 0.0046, 0.596, 0.5691], ["H", "1a", 0.1341, 0.187, 0.8655], ["H", "1a", 0.0743, 0.0304, 0.5255], ["H", "1a", 0.1765, 0.208, 0.4729], ["H", "1a", 0.2951, 0.6167, 0.8205], ["H", "1a", 0.2135, 0.9737, 0.7211], ["H", "1a", 0.3378, 0.8251, 0.2008], ["H", "1a", 0.2865, 0.1594, 0.6666], ["H", "1a", 0.2984, 0.9537, 0.3541], ["H", "1a", 0.312, 0.4459, 0.6718], ["H", "1a", 0.3937, 0.5525, 0.2339], ["H", "1a", 0.3608, 0.7898, 0.5888], ["H", "1a", 0.4294, 0.4861, 0.0093], ["H", "1a", 0.4876, 0.0083, 0.7165], ["H", "1a", 0.5563, 0.0901, 0.4974], ["H", "1a", 0.5657, 0.8441, 0.4598], ["H", "1a", 0.5391, 0.7077, 0.0514], ["H", "1a", 0.6148, 0.1033, 0.3039], ["H", "1a", 0.6294, 0.8158, 0.6018], ["H", "1a", 0.597, 0.2043, 0.7538], ["H", "1a", 0.6146, 0.8235, 0.834], ["H", "1a", 0.6268, 0.2138, 0.9494], ["H", "1a", 0.6274, 0.4525, 0.7844], ["H", "1a", 0.6597, 0.3469, 0.5553], ["H", "1a", 0.6948, 0.3969, 0.3372], ["H", "1a", 0.6496, -0.0078, 0.0554], ["H", "1a", 0.7631, 0.0397, 0.8174], ["H", "1a", 0.7732, 0.4555, 0.8951], ["H", "1a", 0.8261, 0.6554, 0.3847], ["H", "1a", 0.8318, 0.54, 0.1534], ["H", "1a", 0.8914, 0.1892, 0.7068], ["H", "1a", 0.9226, 0.4284, 0.7577], ["H", "1a", 0.915, 0.2945, 0.1702], ["H", "1a", 0.9899, 0.2298, 0.9974], ["H", "1a", 0.9972, 0.7821, 0.7179], ["O", "1a", 0.3819, 0.0064, 0.004], ["O", "1a", 0.6043, 0.8155, 0.2519], ["O", "1a", 0.644, 0.3206, 0.1317], ["O", "1a", 0.8922, 0.0699, 0.3386], ["N", "1a", 0.0636, 0.262, 0.2025], ["N", "1a", 0.1935, 0.8496, 0.1653], ["N", "1a", 0.4631, 0.1432, 0.2775], ["N", "1a", 0.7978, 0.9618, 0.0864]], "relaxed_in": "r²SCAN+rVV10", "starting_structure": "a measured one from the Crystallography Open Database"}, "ground_state": {"method": "r²SCAN+rVV10", "program": "dft", "energy_above_hull_meV_per_atom": 137, "magnetic_order": "none"}, "notes_on_the_results": {"notes": ["The valence band comes within 0.02 eV of its top at Γ too.", "Holes, whose edge lies at a point near k = (0.08, 0.32, 0.22): 11.4 mₑ at 18° from the normal to the ac plane, 15.7 at 9° from a and 2000 normal to the ab plane, with a harmonic mean of 19.7. Their band comes within 0.02 eV of that edge at Γ, where the gap counts as direct. Their density-of-states mass, with all bands and valleys, is 14.3 mₑ. At the edge's own wavevector, the next band lies 0.14 eV lower. Among the states within 0.1 eV of the edge, that vertical distance falls to about 0.03 eV.", "The remaining notes are on the crystal's structure and ground state.", "Its volume ends 8% smaller than in the measured structure from which it began. The calculation leaves out thermal and zero-point expansion."], "on_the_method": {"known_error": "We have no test on crystals of molecules or on bands as narrow as its electrons' and holes', whose masses depend strongly on the functional, and whose real carriers often hop as small polarons."}}, "run_times": {"this_property": ["r²SCAN+rVV10 single point with band energies, 5 runs (74 atoms, 16 k-points): from 11 s (bands at 1 k-point) to 3.0 min (bands at 320 k-points) on 16 vCPUs (AMD EPYC), summing to 6.8 min.", "BoltzTraP2, band interpolation and Boltzmann transport (74 atoms, 4 bands, 317 irreducible k-points): 3 s on 4 vCPUs (AMD EPYC).", "Together these used 1.8 vCPU-hours."]}}